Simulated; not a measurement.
{"formula": "Mg4Sn2Bi", "space_group": "P2_1/m", "property": "plasma frequency and Fermi velocity", "method": {"name": "r²SCAN", "program": "The DFT code and BoltzTraP2 26.3.1", "known_error": "In our tests on 28 metals, its plasma frequencies missed the measured ones by 13% in the median and were mostly too high, most of all in the magnets Fe and FeSn, at 1.7 and 2.6 times the measured."}, "notes": ["BoltzTraP2 interpolated the bands from 3392 irreducible k-points. The sums over the Fermi surface are at 300 K, without spin–orbit coupling. The plasma frequency is Drude's, unscreened. All electrons are taken to have one mean free path λ, which isn't calculated. Correlations that make electrons heavier are left out.", "The remaining notes are on the crystal's structure and ground state.", "r²SCAN puts grey tin, the reference for Sn, about 0.1 eV per atom too far below white tin, the metal (against the real difference in Mehl et al., arXiv:2010.07168). So a metal's formation energy can be about 0.1 eV too high for each Sn atom, as our fit to measured intermetallics also finds, with a wide scatter. That changes its energy above the hull only where elemental Sn is a competing phase."], "values": {"plasma_frequency_eV": 4.41, "rms_fermi_velocity_1e5_m_per_s": 6.71, "resistivity_times_mean_free_path_1e-16_ohm_m2": 18.2, "lowest_plasma_frequency_eV": 3.36, "highest_plasma_frequency_eV": 4.88, "resistivity_times_mean_free_path_along_best_axis_1e-16_ohm_m2": 15.2, "resistivity_times_mean_free_path_along_worst_axis_1e-16_ohm_m2": 27.2}, "structure": {"cell": {"a": 5.887, "b": 6.264, "c": 9.434, "beta": 94.22}, "sites": [["Mg", "2e", 0.021, 0.25, 0.1832], ["Mg", "2e", 0.812, 0.25, 0.5335], ["Mg", "4f", 0.4409, 0.0002, 0.7251], ["Sn", "2e", 0.283, 0.25, 0.4698], ["Sn", "2e", 0.4974, 0.25, 0.0004], ["Bi", "2e", 0.9596, 0.25, 0.8494]], "relaxed_in": "r²SCAN", "starting_structure": "a calculated one from the Alexandria database"}, "ground_state": {"method": "r²SCAN", "program": "dft", "energy_above_hull_meV_per_atom": 163, "magnetic_order": "none"}, "notes_on_the_results": {"notes": ["The plasma frequency is 4.88 eV along b, 4.82 at 8° from the normal to the bc plane and 3.36 at 8° from c, with a root mean square of 4.41. On their own k-mesh, these sums have 0.41 states per eV and atom at the Fermi level.", "The resistivity times λ is 15.2 × 10⁻¹⁶ Ω m² at 10° from the normal to the bc plane, 16.2 along b and 27.2 at 10° from c, with a harmonic mean of 18.2."]}, "run_times": {"this_property": ["r²SCAN single point with band energies, 10 runs (14 atoms, 140 k-points): from 21 s (bands at 73 k-points) to 2.2 min (bands at 1,216 k-points) on 16 vCPUs (Intel Xeon), summing to 12 min.", "BoltzTraP2, band interpolation and Boltzmann transport, 4 runs (14 atoms, 8 bands): from 5 s (73 irreducible k-points) to 12 s (1,216 irreducible k-points) on 4 vCPUs (AMD EPYC), summing to 31 s.", "BoltzTraP2, band interpolation and Boltzmann transport (14 atoms, 8 bands, 3,392 irreducible k-points): 31 s on 32 vCPUs (Intel Xeon).", "Together these used 3.5 vCPU-hours."]}}